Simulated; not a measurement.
{"formula": "AcPd2Al3", "space_group": "P6/mmm", "property": "electric field gradients and quadrupole couplings", "method": {"name": "r²SCAN", "program": "our DFT code", "known_error": "In our tests on 74 crystals, 83 quadrupole couplings of various elements lay typically 10% from the measured ones, and within 25% four times in five, though small ones can be far off."}, "notes": ["The gradients are for atoms at rest. Vzz is the tensor's principal value of largest size. A coupling is the size of eQVzz/h, for the isotope's tabulated quadrupole moment Q (Stone, IAEA, INDC(NDS)-0833, 2021).", "The gradient at Pd is what is left of large parts that cancel. In our repeats of gradients over 0.3 × 10²¹ V/m² that passed our other checks, our DFT code's and VASP's sizes differed by over a quarter at 3 of 36 sites of Pd and 12 of 55 of Pt.", "We haven't compared a gradient at Ac with measurement, so the known error doesn't cover it.", "The values leave out spin–orbit coupling."], "caution": "Some of these results are doubtful; see the notes after them.", "values": {"sites": {"Ac": {"Vzz_1e21_V_per_m2": 23.5, "asymmetry": 0.0}, "Pd": {"Vzz_1e21_V_per_m2": -4.21, "asymmetry": 0.0, "isotope": "105Pd", "quadrupole_coupling_size_MHz": 67.2, "highest_NQR_line_MHz": 20.1}, "Al": {"Vzz_1e21_V_per_m2": -1.56, "asymmetry": 0.08, "Vzz_axis": "along c", "isotope": "27Al", "quadrupole_coupling_size_MHz": 5.54, "highest_NQR_line_MHz": 1.66}}}, "structure": {"cell": {"a": 5.601, "c": 4.286}, "sites": [["Ac", "1a", 0, 0, 0], ["Pd", "2c", "1/3", "2/3", 0], ["Al", "3g", 0.5, 0, 0.5]], "relaxed_in": "r²SCAN", "starting_structure": "a calculated one from the Alexandria database"}, "ground_state": {"method": "r²SCAN", "program": "our DFT code", "energy_above_hull_meV_per_atom": 0, "magnetic_order": "none"}, "notes_on_the_results": {"notes": ["By Löwdin's projections, Al's p orbital along the axis of Vzz holds 0.82 electrons, and the two across it 0.70 each on average. These counts move charge from anions to cations, so they compare only between sites with like neighbours, and to about 0.03 electron. In our tests an imbalance of under 0.2 electron followed the gradient poorly.", "At Ac and Pd, a coarser mesh of k-points may change the gradient by up to a quarter, or by 0.04 × 10²¹ V/m² where it is small."]}, "run_times": {"this_property": ["Our DFT code, r²SCAN single point with electric field gradients (6 atoms, 4,275 k-points): 5 s on 16 vCPUs (AMD EPYC).", "Our DFT code, r²SCAN single point with electric field gradients (6 atoms, 2,160 k-points): 14 s on 4 vCPUs (Intel Xeon).", "Our DFT code, r²SCAN single point (6 atoms, 972 k-points): 29 s on 4 vCPUs (Intel Xeon).", "Together these used 4.2 vCPU-minutes."]}}